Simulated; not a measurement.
{"formula": "HgPdSe2", "space_group": "C2/m", "property": "refractive index and optical absorption", "method": {"name": "r²SCAN+rVV10 by independent particles, moved to HSE06's gap, without excitons, local fields, phonons or spin–orbit coupling", "program": "dft", "known_error": "In our tests on 54 crystals with direct gaps over 1.2 eV, it missed the refractive index measured below the gap by 3% on average, while Abbe numbers were about a quarter too high, and absorption near the edge was often only half the measured."}, "notes": ["Local fields would lower the index and the absorption most for light polarised perpendicular to its layers. In our tests on four layered semiconductors, that index less the one within the layers was 0.2 to 0.6 too high, so a large birefringence may be half the real one, and a small one many times too small or of the wrong sign. If p, d or f levels of Hg form a band edge, spin–orbit coupling mixes them, which can brighten a weak or forbidden transition, though not one that parity forbids, and can shrink the spread between polarisations.", "The onsets share the error of HSE06's gap. In our tests on nine compounds of Pd, Pt or Ir without moments, none an oxide, fluoride or chloride, HSE06 missed the measured gap by 0.3 eV on average, either way.", "Coordinates of k are in the reciprocal axes of the conventional cell.", "The remaining notes are on the crystal's structure and ground state.", "Without spin–orbit coupling, a narrow gap in r²SCAN+rVV10 of a compound of Sb, Te, Hg or Tl can be too wide as well as too narrow."], "caution": "Some of these results are doubtful; see the notes after them.", "structure": {"cell": {"a": 8.238, "b": 3.652, "c": 6.391, "beta": 105.21}, "sites": [["Hg", "2a", 0, 0, 0], ["Pd", "2d", 0, 0.5, 0.5], ["Se", "4i", 0.1625, 0, 0.7177]], "relaxed_in": "r²SCAN+rVV10", "starting_structure": "a calculated one from the Alexandria database"}, "values": {"refractive_index_at_long_wavelengths": 3.4, "electronic_permittivity": 11.5, "refractive_index_at_589_nm": 4.67, "refractive_index_at_589_nm_by_polarisation": {"at 4° from a": 4.23, "along b": 4.35, "nearly perpendicular to the ab plane": 5.36}, "birefringence_at_long_wavelengths": 0.406, "birefringence_at_589_nm": 1.132, "abbe_number": null, "onset_of_direct_absorption_at_1_per_μm_eV": 1.95, "onset_above_band_gap_eV": 0.79, "onset_of_direct_absorption_at_10_per_μm_eV": 2.16, "direct_absorption_at_589_nm_per_μm": 6.5, "efficiency_of_an_ideal_solar_cell_0.5_μm_thick_by_direct_absorption_percent": 12.1}, "ground_state": {"method": "r²SCAN+rVV10", "program": "dft", "energy_above_hull_meV_per_atom": 35, "magnetic_order": "none"}, "notes_on_the_results": {"notes": ["Every transition is moved up by 0.77 eV, which makes the least direct gap 1.92 eV, as in HSE06. The band gap in HSE06 is 1.16 eV, and without phonons nothing is absorbed between the two.", "The transition across r²SCAN+rVV10's least direct gap, at a point near k = (0.65, 0.28, 0.2), is weak: its Kane energy 2|p|²/m is 0.56 eV, as a mean over polarisations. The first transition at that point whose mean Kane energy is 1 eV or more lies 0.29 eV higher.", "Some polarisation reaches 1 per μm at 1.92 eV, and at 2.03 eV all of them do, a spread of 0.11 eV. The first polarisation lies along a and the last nearly perpendicular to the ab plane, 86° apart.", "Up to 9 eV, the mean ε₂, smoothed by 0.1 eV, has peaks of 20 at 3.0 eV and 8.3 at 5.2 eV.", "Light of 589 nm lies above the direct gap, so the index there is the real part of a complex one, which we haven't tested and which can change fast with the wavelength. The mean index rises by 0.3887 from 656 to 486 nm, for an Abbe number of 9.5, which doesn't count, since the crystal absorbs at or near those wavelengths.", "Sunlight (AM1.5G) offers 42.2 mA/cm² above the band gap of 1.16 eV, of which a film 500 nm thick on a mirror, with no reflection at its front, absorbs 15.7 by direct transitions. With only the radiative loss of a perfect absorber with that gap, a film's efficiency would be 12.1%. With so indirect a gap a real film also absorbs with a phonon's help, as silicon does, and could be far more efficient."]}, "run_times": {"this_property": ["HSE06 single point with band energies (4 atoms, 192 k-points, bands at 14 k-points): 11 s on 16 vCPUs (Intel Xeon).", "r²SCAN+rVV10 single point with independent-particle optics (4 atoms, 400 k-points, 200-point k-mesh for the optics, 58 bands, k·p interpolation between the k-points): 28 s on 4 vCPUs (Intel Xeon).", "r²SCAN+rVV10 single point with independent-particle optics (4 atoms, 400 k-points, 1 k-point for the optics, 12 empty bands): 30 s on 4 vCPUs (Intel Xeon).", "Together these used 6.8 vCPU-minutes."]}}